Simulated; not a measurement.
{"formula": "FeSe2", "space_group": "Pnnm", "property": "elastic stiffness", "method": {"name": "r²SCAN, from the stresses under strains of about 1% with the atoms relaxed, at 0 K", "program": "dft", "known_error": "In our tests of r²SCAN on semiconductors and insulators without moments, the bulk modulus was typically 6% from the measured one (167 crystals), and the shear modulus 4%, mostly too high (57)."}, "notes": ["The constants are the independent ones, in Voigt's notation, with x along a and y in the plane of a and b.", "The first three moduli are a polycrystal's, as Hill's means of Reuss's and Voigt's bounds, and they give the sound speeds and the Debye temperature. The hydrostatic bulk modulus is a single crystal's, in the limit of zero pressure. The minimum conductivity is Cahill's estimate of what vibrations alone would carry in the same solid fully disordered, at high temperature, and isn't the crystal's.", "An elastically stable crystal can still have unstable vibrations."], "values": {"bulk_modulus_GPa": 125, "shear_modulus_GPa": 102, "young_modulus_GPa": 240, "poisson_ratio": 0.18, "elastically_stable": true, "elastic_constants_GPa": {"C11": 248, "C12": 41.9, "C13": 81.3, "C22": 310, "C23": 38.0, "C33": 246, "C44": 78.8, "C55": 110, "C66": 117}, "density_g_per_cm3": 7.19, "hydrostatic_bulk_modulus_GPa": 125, "bulk_modulus_bounds_GPa": [125, 125], "shear_modulus_bounds_GPa": [99.9, 104], "universal_anisotropy_index": 0.2, "bulk_over_shear_modulus": 1.23, "young_moduli_along_x_y_z_GPa": [218, 300, 217], "linear_compressibilities_along_x_y_z_per_TPa": [2.69, 2.52, 2.79], "longitudinal_sound_speed_km_per_s": 6.02, "transverse_sound_speed_km_per_s": 3.76, "mean_sound_speed_km_per_s": 4.15, "debye_temperature_K": 485, "minimum_lattice_thermal_conductivity_W_per_m_K": 1.2}, "measured": ["The measured bulk modulus is 114.1 GPa, with its pressure derivative fixed at 4.6, at room temperature, by X-ray diffraction under pressure, on a single crystal (Lavina et al., Crystals, 2018).", "A bulk modulus that is fitted to volumes under pressure depends on how fast the fit lets it rise with pressure, and can be off by several per cent. At room temperature it also tends to lie below its value at 0 K.", "Measured: Debye temperature 366 K (calorimetric, low-temperature limit).", "Measured: Debye temperature 366 K (calorimetric).", "Measured: bulk modulus 114.1 GPa (marcasite-type orthorhombic, single crystal, 300 K, single-crystal X-ray microdiffraction in diamond anvil cell).", "Measured: bulk modulus 114.1 GPa (marcasite type (ferroselite), single crystal, 298 K, third-order Birch-Murnaghan fit, pressure derivative fixed at 4.6, X-ray diffraction under pressure).", "Measured: density 7.134 g/cm³ (ferroselite, 298 K, X-ray cell volume).", "Measured: density 7.21 g/cm³ (ferroselite)."], "structure": {"cell": {"a": 4.783, "b": 5.759, "c": 3.583}, "sites": [["Fe", "2a", 0, 0, 0], ["Se", "4g", 0.2133, 0.3697, 0]], "relaxed_in": "r²SCAN", "starting_structure": "a measured one from the Crystallography Open Database"}, "ground_state": {"method": "r²SCAN", "program": "dft", "energy_above_hull_meV_per_atom": 21, "magnetic_order": "none"}, "notes_on_the_results": {"notes": ["The remaining notes are on the crystal's structure and ground state.", "At its size, the gap in r²SCAN is typically 20 to 40% too narrow, by our tests, and can be under half the real one."]}, "run_times": {"this_property": ["r²SCAN relaxation in a fixed cell for the elastic constants, 6 runs (6 atoms, 480 k-points, 3 steps): 8 to 36 s each on 16 vCPUs (AMD EPYC), summing to 80 s."]}}